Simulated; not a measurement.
{"formula": "Sn6TeSe2S3", "space_group": "C2/m", "property": "relaxed structure and formation energy", "method": {"name": "r²SCAN+rVV10", "program": "our DFT code", "known_error": "On compounds with a large volume per atom in our tests, it missed measured formation enthalpies by 0.06 eV per atom and volumes by 1.7% on average. Its competing phases and elements may have used any of our builds. Put on one zero, their energies agreed within 0.13 meV per atom in nine of ten, but about one magnetic run in fifty ended in another state."}, "notes": ["The values with spin–orbit coupling rest on a further run, with no atom moved. All the others leave it out. In our tests on six compounds, our DFT code and VASP differed by 0.01 eV per atom on average in the coupling's effect on the formation energy.", "The hull is built from a list of measured and predicted phases of these elements, in the same method. Most of those were relaxed by a learned potential and then loosely by DFT, which in a few left the potential's cell as it was.", "A label such as Sn1 counts that element's sites, in the structure's order.", "Our list of phases has no other structure of this formula, so none was compared."], "caution": "Some of these results are doubtful; see the notes after them.", "values": {"formation_energy_eV_per_atom": -0.402, "energy_above_hull_meV_per_atom": 65, "cohesive_energy_eV_per_atom": 3.56, "band_gap_eV": 0.0, "states_at_fermi_level_per_eV_per_atom": 0.03, "unenhanced_sommerfeld_coefficient_mJ_per_K2_per_mol_of_atoms": 0.08, "density_g_per_cm3": 5.66, "volume_Å3_per_atom": 26.76, "magnetic_order": "none", "formation_energy_with_spin_orbit_eV_per_atom": -0.392, "band_gap_with_spin_orbit_eV": 0.0, "states_at_fermi_level_with_spin_orbit_per_eV_per_atom": 0.03, "dimensions_of_bonding": 3, "is_polar": false, "nearest_neighbours_Å": {"Sn–S": 2.67, "Sn–Se": 2.77, "Sn–Te": 3.13}, "neighbours": {"Sn1": "3 S (2 at 2.70 and 1 at 2.90 Å) and 3 Se (1 at 2.97 and 2 at 3.35 Å) [SnS₃Se₃ octahedron, uneven bonds, angles 77 to 101°]", "Sn2": "2 Se at 2.77 Å (97° apart), 1 Te at 3.18 Å and 3 S (1 at 3.22 and 2 at 3.30 Å)", "Sn3": "3 S (1 at 2.67 and 2 at 2.87 Å), 2 Te at 3.13 Å and 1 Se at 3.14 Å [SnS₃Te₂Se octahedron, angles 83 to 96°]", "Te": "6 Sn (4 at 3.13 and 2 at 3.18 Å)", "Se": "6 Sn at 2.77 to 3.35 Å", "S1": "6 Sn (4 at 2.87 and 2 at 2.90 Å)", "S2": "6 Sn (3 at 2.67 to 2.70 and 3 at 3.22 to 3.30 Å)"}, "shortest_distances_of_other_pairs_Å": {"Sn–Sn": 3.71}, "lowest_mixture_of_other_formulas": [{"formula": "SnS", "space_group": "Pnma", "share_of_atoms": 0.5, "formation_energy_eV_per_atom": -0.522, "structure_is_from": "the Materials Project"}, {"formula": "SnSe", "space_group": "Pnma", "share_of_atoms": 0.333, "formation_energy_eV_per_atom": -0.478, "structure_is_from": "the Materials Project"}, {"formula": "SnTe", "space_group": "Fm-3m", "share_of_atoms": 0.167, "formation_energy_eV_per_atom": -0.283, "structure_is_from": "the Materials Project"}], "energy_above_that_mixture_meV_per_atom": 65}, "structure": {"cell": {"a": 18.108, "b": 4.148, "c": 8.672, "beta": 99.57}, "sites": [["Sn", "4i", 0.1618, 0, 0.5805], ["Sn", "4i", 0.1778, 0, 0.0723], ["Sn", "4i", 0.5019, 0, 0.2712], ["Te", "2a", 0, 0, 0], ["Se", "4i", 0.3236, 0, 0.7163], ["S", "2c", 0, 0, 0.5], ["S", "4i", 0.3522, 0, 0.228]], "relaxed_in": "r²SCAN+rVV10", "before_relaxation": {"source": "a calculated one from the Alexandria database", "space_group": "C2/m", "cell": {"a": 18.499, "b": 4.231, "c": 8.613, "beta": 102.28}, "sites": [["Sn", "4i", 0.1633, 0, 0.5934], ["Sn", "4i", 0.1741, 0, 0.0893], ["Sn", "4i", 0.4977, 0, 0.2693], ["Te", "2a", 0, 0, 0], ["Se", "4i", 0.3293, 0, 0.6863], ["S", "2c", 0, 0, 0.5], ["S", "4i", 0.3426, 0, 0.197]]}}, "notes_on_the_results": {"notes": ["DFT reaches this structure both by itself and after a learned potential has taken the relaxation's first steps. No distortion of lower symmetry was looked for, except any that an order of spins or orbitals brings, so the crystal may be unstable against one.", "The states at the Fermi level are averaged over about 0.1 eV. Its bands overlap so little that this average may be what gives it most of them, so they and the Sommerfeld coefficient are only rough.", "Through its 3 Se and 3 S, Sn1 shares edges with 12 Sn, and corners with 6 Sn (Sn–S/Se–Sn 159 to 180°). Through its 1 Te, 2 Se and 3 S, Sn2 shares edges with 12 Sn, and corners with 6 Sn (Sn–S/Se/Te–Sn 162 to 180°). Through its 2 Te, 1 Se and 3 S, Sn3 shares edges with 12 Sn, and corners with 6 Sn (Sn–S/Se/Te–Sn 159 to 180°).", "The formation energy is relative to grey Sn, trigonal Te, trigonal Se and orthorhombic S₈.", "No moments survive from a start with parallel spins.", "It has no gap, as the valence and conduction bands overlap, by at least 0.15 eV.", "With spin–orbit coupling it has no gap, as the valence and conduction bands overlap by at least 0.14 eV. Without it there is none, as they overlap by at least 0.15 eV. The two overlaps come from different k-points, so a change in them needn't all be the coupling's.", "Its bands, in r²SCAN+rVV10, touch or overlap only slightly, and that functional can close a real gap."]}, "run_times": {"relaxation_and_ground_state": ["The learned potential PET-MAD, first guess at the structure, which DFT may not use (12 atoms): 18 s on 4 vCPUs (AMD EPYC).", "Our DFT code, r²SCAN+rVV10 single point, 2 runs (12 atoms, 36 k-points, spin-polarised): 20 to 26 s each on 4 vCPUs (AMD EPYC).", "Our DFT code, r²SCAN+rVV10 single point, 3 runs (12 atoms): from 9 s (108 k-points, light settings) to 13 s (288 k-points) on 16 vCPUs (AMD EPYC), summing to 33 s.", "Our DFT code, r²SCAN+rVV10 relaxation, 2 runs (12 atoms): 14 s (60 k-points, 7 steps) and 38 s (144 k-points, 10 steps) on 16 vCPUs (AMD EPYC).", "Our DFT code, r²SCAN+rVV10 single point with band energies, 3 runs (12 atoms, 160 k-points): from 11 s (bands at 26 k-points) to 24 s (bands at 204 k-points) on 16 vCPUs (AMD EPYC), summing to 48 s.", "Our DFT code, r²SCAN+rVV10 single point with density of states (12 atoms, 80 k-points, 640-point k-mesh for the density of states): 19 s on 16 vCPUs (AMD EPYC).", "Our DFT code, r²SCAN+rVV10+SOC single point with density of states (12 atoms, 80 k-points, 640-point k-mesh for the density of states): 4.5 min on 16 vCPUs (AMD EPYC).", "Our DFT code, r²SCAN+rVV10+SOC single point with band energies (12 atoms, 80 k-points, bands at 11 k-points): 24 s on 16 vCPUs (AMD EPYC).", "Together these used 2.0 vCPU-hours."]}}